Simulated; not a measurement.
{"formula": "CuAg5Au2", "space_group": "Pbam", "property": "orbital make-up of the electronic states", "method": {"name": "r²SCAN, with Löwdin's projections of the states", "program": "our DFT code", "known_error": "In our tests on 61 crystals, our DFT code and VASP agreed within 0.05 eV on a centre and 1 point on a share nine times in ten, but another choice of orbitals often changes a share by 10 to 60% of itself, and typically moves a centre by 0.1 eV, or by 0.3 for an early metal's d and 0.7 for a metal's p."}, "notes": ["Our DFT code projects the states on free atoms' orbitals, made orthogonal by Löwdin's method, and our own script averages over energy, so counts and shares are approximate.", "A shell's centre is the mean energy of the middle 80% of its filled states, over all its element's atoms, and its marks are the means around their 10% and 90% points. Its count includes its share of the bonds, so a formally empty shell has one too.", "Energies are from the Fermi level, and states are counted down to −12 eV. A shell may have gaps between its marks, so its centre is a mean and needn't be a level. Weight in a distant band can pull a mark far out, and the centre too.", "Densities of states are of both spins, and are converged to about 5%, except beside narrow peaks and in dips. Those at the Fermi level are averaged over about 0.1 eV, so beside a steep edge they take in its tail.", "These states are calculated without spin–orbit coupling, which would split Au 5d."], "caution": "Some of these results are doubtful; see the notes after them.", "structure": {"cell": {"a": 7.616, "b": 12.044, "c": 2.903}, "sites": [["Cu", "2a", 0, 0, 0], ["Ag", "2c", 0, 0.5, 0], ["Ag", "4g", 0.0038, 0.2623, 0], ["Ag", "4h", 0.2327, 0.1217, 0.5], ["Au", "4h", 0.2254, 0.8813, 0.5]], "relaxed_in": "r²SCAN", "starting_structure": "a calculated one from the Alexandria database"}, "values": {"filled_shells": {"Cu 3d": {"electrons_per_atom": 9.8, "centre_eV": -2.46, "lower_mark_eV": -4.3, "upper_mark_eV": -1.8}, "Ag 4d": {"electrons_per_atom": 9.9, "centre_eV": -4.78, "lower_mark_eV": -6.3, "upper_mark_eV": -3.2}, "Au 5d": {"electrons_per_atom": 9.8, "centre_eV": -4.48, "lower_mark_eV": -6.2, "upper_mark_eV": -2.6}}, "states_at_the_fermi_level_per_eV_per_atom": 0.27, "mean_states_per_eV_per_atom_in_ranges_from_the_fermi_level": {"−1.5 to 0 eV": 0.26, "−0.3 to 0 eV": 0.28, "0 to 0.3 eV": 0.26, "0 to 1.5 eV": 0.26}, "shares_at_the_fermi_level_percent": {"Ag 4d": 9, "Au 5d": 8, "Cu 3d": 4, "the rest": 79}, "states_at_the_fermi_level_per_eV_per_atom_of_its_element": {"Cu 3d": 0.093, "Ag 4d": 0.038, "Au 5d": 0.085}}, "ground_state": {"method": "r²SCAN", "program": "our DFT code", "energy_above_hull_meV_per_atom": 38, "magnetic_order": "none"}, "notes_on_the_results": {"notes": ["Within 1.5 eV of the Fermi level the density of states, per eV and atom and averaged over about 0.1 eV, is highest (0.29) at the lower end of that range. Within 1.5 eV of the Fermi level it is lowest (0.23) at −0.60 eV.", "The rest of the states lies in shells that aren't named, such as most elements' outer s, or in no orbital, as between the atoms. At the Fermi level it is so large that the named shells are a poor description. Most metals' empty p shells aren't projected on, so their neighbours' counts and shares take in part of that weight."]}, "run_times": {"this_property": ["Our DFT code, r²SCAN single point with density of states (16 atoms, 180 k-points, 1,242-point k-mesh for the density of states): 66 s on 16 vCPUs (Intel Xeon)."]}}